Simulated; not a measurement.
{"film": "amorphous Na₂Si₂O₅", "gas": "H₂O", "bond": "Na–O", "reaction": "Na–O + H₂O → Na–OH + H–O", "method": "Plane-wave PAW DFT in VASP 6.6.1, at Γ, in fixed periodic cells with one molecule and no spin. The learned potential PET-MAD, with D3(BJ), proposed paths from each bond's roomiest sides, chose the bonds that DFT repeats, and chose the optimiser's steps. r²SCAN+rVV10 converged every minimum and saddle on its own forces at 400 eV, and relaxed down both sides of each saddle. Vibrations, and the energies that an outcome or a doubt quotes, are also at those settings. The other energies are single points at those structures, at 600 eV and with harder PAW datasets for most non-metals, in r²SCAN+rVV10, r²SCAN, rev-vdW-DF2 and PBE0-D3(BJ), of which the last three may prefer other structures. The top and the products were also tried as a triplet and with opposed spins, in r²SCAN+rVV10.", "cells": "The film is modelled by 6 periodic cells, with no surface, which were chosen from 8 for a low energy, a wide gap and few dangling bonds. First the learned potential PET-MAD-S 1.6 quenched them from the melt at a median of about 70 K/ps, with springs to keep hot anions from pairing. r²SCAN, in an earlier build of our DFT code, then aged each by keeping whichever of over 100 local disturbances lowered it, and r²SCAN+rVV10 relaxed it to zero stress. This record uses 3 of them, with their atoms relaxed again in VASP.", "atoms_in_a_cell": {"Na": 24, "O": 60, "Si": 24}, "check_against_measurements": "These reactions missed our check against the literature, which is thin, and covers only H₂O and H₂ at Si–O, Ge–O, Si–Si and Si–N. With zero-point energies, r²SCAN+rVV10's lowest energies of reaction were 0.5 to 1.6 eV under four measured enthalpies, in silica, a sodium silicate and amorphous silicon, with one sign right. That mean error of 1.1 eV, or 530% of their size, misses both our first mark of 35% and the looser 0.3 eV that replaced it. Looking afterwards, we found each measured value between our lowest and typical ones, so these quickly made cells' most strained bonds are probably weaker than those that such measurements see. Only two of three measured orders were right, as H₂ came out harder to free from silicon than from its nitride. Two barriers met their mark of 25% on average, which says little: H₂'s release from silicon was 36% too high, and SiO₂'s typical barrier for H₂O matched a value that a model only extrapolates from the growth of cracks.", "known_errors": "In 14 such reactions of small molecules, all four functionals put the top too low against CCSD(T), by 0.16 to 0.23 eV on average (12 to 18%). So their agreement doesn't bound the error, and a rate may be 10³ to 10⁴ times too high at 25 °C, though tunnelling would raise the true one. Their energies of reaction were 0.03 to 0.05 eV off (4 to 8%). At 26 bonds in films, none of them a sulphide or selenide, our second DFT code agreed in r²SCAN+rVV10 to about 0.01 eV (1 to 2%). So did a 2×2×2 mesh, but for In₂O₃ and silicon's Si–Si, where it was 0.05 to 0.08 eV higher (3 to 13%). The search can miss the molecule's lowest pose near a bond, which leaves a barrier too low. The rest is by the learned potential. In a cell twice as wide, tops moved by 0.05 eV on average (3%) and products by 0.08 eV (13%), mostly down. The choice of random bonds leaves a typical value unsure by about 0.2 eV (11% of a top, and 27% of an energy of reaction), and a lowest value depends on these cells' few most strained bonds. The search is less sure in a film with a metal. In three of six such cases, twice the effort found a top or products 0.3 to 0.4 eV lower (about half the lowest values' mean size). It moved medians by up to 0.4 eV (45% of their mean size) for H₂O, and by up to 1.9 eV (160%) for HBr in Al₂O₃, so a large molecule's typical values in a dense film mean little.", "definitions": "The molecule H–Y splits across one of the film's bonds M–X, to give M–Y and X–H. Here M is Na, X is O, and Y is the molecule's O. At a metal, Y usually ends among several cations, of which M is only one and needn't be the nearest, so a film's different bonds can give much the same products. Energies over the free gas include the strain of making room in a cell of fixed volume, which a surface would spare, and which can outweigh the bonds' own energies in a dense film or for a large molecule. The molecule reacts alone, inside the film. A second molecule, a surface, a charge or a radical can lower the barrier greatly. Other reactions, as where H goes to an atom that isn't bonded to M, weren't searched, and may be easier or end lower. These products too may lie lower once they have moved further apart. The top is the path's highest saddle, and the barrier counts from the lowest minimum found before it, which is usually the intact molecule near the bond or bound to M. Its way through the film to that minimum isn't included, and may be the slower step. The potential also proposed other forms of the molecule and of the products near the path's two ends, and the ways between those and the path weren't followed. The energy of reaction is that of the products' lowest form found. Where the film relaxed lower once the gas was taken away, energies count from that. Rates are for one bond, by harmonic transition-state theory, with no tunnelling or back reaction. Only the molecule, M, X and X's own H vibrate, none more softly than 60 cm⁻¹. A prefactor goes with the barrier as given, and so holds the zero-point term. The rate at 1 bar is the rate once there times the chance that a molecule is there, in equilibrium with an ideal gas, and free energies have each gas at 1 bar. The film needn't last at these temperatures.", "search": "The cells have 286 such bonds. The potential searched 24 at random, and 24 more whose tops or products were their cell's lowest in a quicker look at the rest. At the random ones it found a saddle at 13, products that didn't last at 9, other bonds reacting too or instead at 1 and no path at 1. Those counts aren't DFT's. At each bond with a barrier the potential then tried eight more poses of the intact molecule, and any in which the film had moved far or settled was passed over. DFT relaxed the lowest if it looked likely to add at least 0.08 eV and a tenth to the barrier, beyond any lasting change of the film at the path's start. ", "summary_eV": {"the lowest top over the free gas": {"r²SCAN+rVV10": -0.72, "r²SCAN": -0.54, "rev-vdW-DF2": -0.54, "PBE0-D3(BJ)": -0.63, "note": "Of the 5 bonds studied, the molecule gives products that would hardly last at 1. With the gas taken from the path's start, the film relaxes to a form 0.20 eV over its first, so energies over the bare film may be too high by as much, and the barrier off by as much."}, "the barrier at the bond with the lowest top": {"r²SCAN+rVV10": 0.53, "r²SCAN": 0.53, "rev-vdW-DF2": 0.56, "PBE0-D3(BJ)": 0.55, "note": "Of the 5 bonds studied, the molecule gives products that would hardly last at 1. With the gas taken from the path's start, the film relaxes to a form 0.20 eV over its first, so energies over the bare film may be too high by as much, and the barrier off by as much."}, "the lowest energy of reaction": {"r²SCAN+rVV10": -1.05, "r²SCAN": -0.86, "rev-vdW-DF2": -0.89, "PBE0-D3(BJ)": -0.97, "note": "With the final settings the products lie 0.03 eV under the top, so they would hardly last, and this top doesn't count as the lowest."}, "a typical top over the free gas": {"r²SCAN+rVV10": 0.43, "r²SCAN": 0.64, "rev-vdW-DF2": 0.74, "PBE0-D3(BJ)": 0.58, "note": "It's over 3 bonds. The potential found a path of this reaction's own at only 13 of 24 random bonds. M and X stay bonded at 3 of them."}, "a typical barrier": {"note": "None is given at a metal, where it would mostly measure dragging a bound molecule from another cation to a crowded bond."}, "a typical energy of reaction": {"r²SCAN+rVV10": 0.26, "r²SCAN": 0.46, "rev-vdW-DF2": 0.5, "PBE0-D3(BJ)": 0.37, "note": "It's over 3 bonds. The potential found a path of this reaction's own at only 13 of 24 random bonds. M and X stay bonded at 3 of them."}}, "methods_agree_on": {"the sign of the lowest energy of reaction": true, "the sign of a typical energy of reaction": true, "the order of the bonds' tops": true, "the order of their energies of reaction": true}, "bonds": [{"cell": 1, "atoms_M_and_X": [2, 72], "chosen_for": "being typical", "outcome": "The path has one saddle. The barrier counts from another minimum of the molecule's, which lies 0.20 eV under the path's start. The molecule rests on another atom than M, and the barrier includes its move from there, where it may split more easily. M and X stay bonded in the products.", "over_the_free_gas_and_the_bare_film_eV": {"before the top": {"r²SCAN+rVV10": -0.91, "r²SCAN": -0.7, "rev-vdW-DF2": -0.67, "PBE0-D3(BJ)": -0.8}, "top": {"r²SCAN+rVV10": 0.24, "r²SCAN": 0.44, "rev-vdW-DF2": 0.59, "PBE0-D3(BJ)": 0.36}, "products": {"r²SCAN+rVV10": 0.02, "r²SCAN": 0.22, "rev-vdW-DF2": 0.3, "PBE0-D3(BJ)": 0.12}}, "barrier_eV": {"r²SCAN+rVV10": 1.16, "r²SCAN": 1.14, "rev-vdW-DF2": 1.26, "PBE0-D3(BJ)": 1.16}, "r²SCAN+rVV10": {"zero-point_energies_to_add_eV": {"before the top": 0.12, "top": 0.1, "products": 0.12}, "top's_imaginary_wavenumber_with_the_rest_of_the_film_held_per_cm": 230, "bare_film": {"M's_neighbours_Å": "O 2.20, O 2.25, O 2.45, O 2.50, O 2.59, O 2.68", "X's_neighbours_Å": "Si 1.60, Na 2.20, Na 2.28, Na 2.62", "angles_at_X_from_M_degrees": [93, 103, 124], "distances_Å": {"M–X": 2.2}, "Bader_charges": {"M": 0.87, "X": -1.62}, "gap_at_Γ_eV": {"r²SCAN+rVV10": 4.21, "PBE0-D3(BJ)": 6.2}}, "before the top": {"distances_Å": {"M–X": 2.19, "M–Y": 3.86, "Y–H": 0.98, "X–H": 4.84}, "Bader_charges": {"M": 0.87, "X": -1.62, "Y": -1.38, "H": 0.64}, "Y's_neighbours_Å": "H 0.98, H 1.00, Na 2.34, Na 2.34, Na 2.63", "other_bonds_changed": {"made": {"Na–O(Y)": 2}}, "gap_at_Γ_eV": {"r²SCAN+rVV10": 4.2, "PBE0-D3(BJ)": 6.18}}, "top": {"distances_Å": {"M–X": 2.3, "M–Y": 2.35, "Y–H": 2.23, "X–H": 0.97}, "Bader_charges": {"M": 0.88, "X": -1.46, "Y": -1.4, "H": 0.6}, "other_bonds_changed": {"made": {"Na–O(Y)": 3, "Na–O": 3}, "parted": {"Na–O": 5, "Na–O(X)": 1}}, "gap_at_Γ_eV": {"r²SCAN+rVV10": 3.82, "PBE0-D3(BJ)": 5.83}}, "products": {"distances_Å": {"M–X": 2.27, "M–Y": 2.33, "Y–H": 3.43, "X–H": 0.98}, "Bader_charges": {"M": 0.88, "X": -1.49, "Y": -1.42, "H": 0.65}, "Y's_neighbours_Å": "H 0.97, Na 2.24, Na 2.27, Na 2.33, Na 2.44, Na 2.45", "other_bonds_changed": {"made": {"Na–O": 4, "Na–O(Y)": 4}, "parted": {"Na–O": 7, "Na–O(X)": 1}}, "gap_at_Γ_eV": {"r²SCAN+rVV10": 3.67, "PBE0-D3(BJ)": 5.69}}, "atoms_about_M_at_the_top_Å": "Na(M) 0.00 0.00 0.00; H(H) -1.76 -0.88 1.04; O 1.97 -0.03 -1.12; O(X) -1.22 -0.66 1.83; O(Y) -0.93 -2.05 -0.67; O -0.36 -0.03 -2.33; O -1.01 2.17 -0.09; O 0.66 1.86 1.94; Si 1.29 -0.10 -2.58; Na 1.34 -2.58 -0.77; O 0.80 -2.43 1.72; H -1.69 -2.62 -0.44; Si -0.61 -2.08 2.47; Na -3.10 -1.36 -1.40; Na -0.69 -2.47 -2.99; O -1.74 -3.28 2.14; Na -1.27 0.37 4.13; O -0.45 -1.83 4.02; O -3.27 -3.34 -0.08; Na -1.04 -4.59 0.10; O -3.88 -1.79 2.04; Si -3.28 -3.20 1.49", "rates": {"25 °C": {"log10_prefactor_per_s": 12.8, "log10_rate_once_there_per_s": -6.8, "log10_rate_at_1_bar_per_s": -6.8, "its_range_over_the_methods": [-8.5, -6.6], "free_energy_of_reaction_eV": 0.6}, "400 °C": {"log10_prefactor_per_s": 12.8, "log10_rate_once_there_per_s": 4.1, "log10_rate_at_1_bar_per_s": 2.1, "its_range_over_the_methods": [-0.4, 2.1], "free_energy_of_reaction_eV": 1.23}, "900 °C": {"log10_prefactor_per_s": 12.9, "log10_rate_once_there_per_s": 7.9, "log10_rate_at_1_bar_per_s": 3.4, "its_range_over_the_methods": [1.9, 3.4], "free_energy_of_reaction_eV": 2.02}}}}, {"cell": 1, "atoms_M_and_X": [4, 78], "chosen_for": "being typical", "outcome": "The path has one saddle. The barrier counts from another minimum of the molecule's, which lies 0.33 eV under the path's start. That minimum was found close by in another search, which may not be among these runs. The molecule rests on another atom than M, and the barrier includes its move from there, where it may split more easily. M and X stay bonded in the products.", "over_the_free_gas_and_the_bare_film_eV": {"before the top": {"r²SCAN+rVV10": -1.15, "r²SCAN": -0.96, "rev-vdW-DF2": -0.9, "PBE0-D3(BJ)": -1.08}, "top": {"r²SCAN+rVV10": 0.55, "r²SCAN": 0.76, "rev-vdW-DF2": 0.82, "PBE0-D3(BJ)": 0.72}, "products": {"r²SCAN+rVV10": 0.36, "r²SCAN": 0.58, "rev-vdW-DF2": 0.53, "PBE0-D3(BJ)": 0.49}}, "barrier_eV": {"r²SCAN+rVV10": 1.7, "r²SCAN": 1.72, "rev-vdW-DF2": 1.72, "PBE0-D3(BJ)": 1.8}, "r²SCAN+rVV10": {"zero-point_energies_to_add_eV": {"before the top": 0.11, "top": 0.07, "products": 0.07}, "top's_imaginary_wavenumber_with_the_rest_of_the_film_held_per_cm": 99, "bare_film": {"M's_neighbours_Å": "O 2.23, O 2.25, O 2.32, O 2.60, O 2.70", "X's_neighbours_Å": "Si 1.58, Na 2.23, Na 2.32, Na 2.69", "angles_at_X_from_M_degrees": [97, 97, 134], "distances_Å": {"M–X": 2.23}, "Bader_charges": {"M": 0.88, "X": -1.62}, "gap_at_Γ_eV": {"r²SCAN+rVV10": 4.21, "PBE0-D3(BJ)": 6.2}}, "before the top": {"distances_Å": {"M–X": 2.22, "M–Y": 3.52, "Y–H": 0.98, "X–H": 1.81}, "Bader_charges": {"M": 0.88, "X": -1.6, "Y": -1.38, "H": 0.64}, "Y's_neighbours_Å": "H 0.98, H 1.02, Na 2.35, Na 2.58, Na 2.77", "other_bonds_changed": {"made": {"Na–O(Y)": 2, "Na–O": 2}, "parted": {"Na–O": 2, "Na–O(X)": 1}}, "gap_at_Γ_eV": {"r²SCAN+rVV10": 4.25, "PBE0-D3(BJ)": 6.24}}, "top": {"distances_Å": {"M–X": 2.39, "M–Y": 2.28, "Y–H": 2.57, "X–H": 0.97}, "Bader_charges": {"M": 0.87, "X": -1.46, "Y": -1.38, "H": 0.62}, "other_bonds_changed": {"made": {"Na–O(Y)": 3, "Na(M)–O": 1, "Na–O": 2}, "parted": {"Na–O": 2, "Na(M)–O": 1, "Na–O(X)": 1}}, "gap_at_Γ_eV": {"r²SCAN+rVV10": 3.71, "PBE0-D3(BJ)": 5.7}}, "products": {"distances_Å": {"M–X": 2.41, "M–Y": 2.24, "Y–H": 4.06, "X–H": 0.97}, "Bader_charges": {"M": 0.87, "X": -1.46, "Y": -1.39, "H": 0.64}, "Y's_neighbours_Å": "H 0.97, Na 2.24, Na 2.26, Na 2.34, Na 2.46, Na 2.58", "other_bonds_changed": {"made": {"Na–O(Y)": 4, "Na(M)–O": 1, "Na–O": 3}, "parted": {"Na–O": 5, "Na(M)–O": 1, "Na–O(X)": 1}}, "gap_at_Γ_eV": {"r²SCAN+rVV10": 3.73, "PBE0-D3(BJ)": 5.72}}, "atoms_about_M_at_the_top_Å": "Na(M) 0.00 0.00 0.00; O 1.06 -0.31 -1.95; O(Y) -0.30 -0.15 2.26; O -2.05 -0.79 -0.69; H(H) -1.44 1.65 0.83; O -0.15 -2.36 0.17; O(X) -0.74 2.22 0.48; H 0.63 0.11 2.33; Si -1.40 -2.37 -0.82; Na -1.34 -2.23 2.10; Si 0.04 3.30 1.46; O 1.02 2.69 2.59; Na -2.23 1.26 2.92; O 0.85 4.20 0.44; O -2.94 -0.91 3.03; O -3.74 1.83 1.29; Na -0.91 -0.47 4.42; Na -2.71 3.78 0.39; O -1.16 4.19 2.09", "rates": {"25 °C": {"log10_prefactor_per_s": 13.2, "log10_rate_once_there_per_s": -15.6, "log10_rate_at_1_bar_per_s": -15.6, "its_range_over_the_methods": [-17.2, -15.6], "free_energy_of_reaction_eV": 0.87}, "400 °C": {"log10_prefactor_per_s": 13.2, "log10_rate_once_there_per_s": 0.4, "log10_rate_at_1_bar_per_s": 0.1, "its_range_over_the_methods": [-1.7, 0.1], "free_energy_of_reaction_eV": 1.45}, "900 °C": {"log10_prefactor_per_s": 13.3, "log10_rate_once_there_per_s": 5.9, "log10_rate_at_1_bar_per_s": 2.5, "its_range_over_the_methods": [1.3, 2.5], "free_energy_of_reaction_eV": 2.16}}}}, {"cell": 2, "atoms_M_and_X": [9, 53], "chosen_for": "being typical", "outcome": "The path has one saddle. The barrier counts from another minimum of the molecule's, which lies 0.42 eV under the path's start. That minimum was found close by in another search, which may not be among these runs. The molecule rests on another atom than M, and the barrier includes its move from there, where it may split more easily. M and X stay bonded in the products.", "over_the_free_gas_and_the_bare_film_eV": {"before the top": {"r²SCAN+rVV10": -1.32, "r²SCAN": -1.14, "rev-vdW-DF2": -1.12, "PBE0-D3(BJ)": -1.26}, "top": {"r²SCAN+rVV10": 0.51, "r²SCAN": 0.7, "rev-vdW-DF2": 0.8, "PBE0-D3(BJ)": 0.65}, "products": {"r²SCAN+rVV10": 0.38, "r²SCAN": 0.57, "rev-vdW-DF2": 0.67, "PBE0-D3(BJ)": 0.5}}, "barrier_eV": {"r²SCAN+rVV10": 1.83, "r²SCAN": 1.84, "rev-vdW-DF2": 1.92, "PBE0-D3(BJ)": 1.91}, "r²SCAN+rVV10": {"zero-point_energies_to_add_eV": {"before the top": 0.12, "top": 0.09, "products": 0.12}, "top's_imaginary_wavenumber_with_the_rest_of_the_film_held_per_cm": 214, "bare_film": {"M's_neighbours_Å": "O 2.33, O 2.36, O 2.40, O 2.47, O 2.51", "X's_neighbours_Å": "Si 1.57, Na 2.29, Na 2.33, Na 2.33", "angles_at_X_from_M_degrees": [94, 101, 113], "distances_Å": {"M–X": 2.33}, "Bader_charges": {"M": 0.88, "X": -1.6}, "gap_at_Γ_eV": {"r²SCAN+rVV10": 4.05, "PBE0-D3(BJ)": 6.0}}, "before the top": {"distances_Å": {"M–X": 2.34, "M–Y": 4.36, "Y–H": 1.0, "X–H": 6.68}, "Bader_charges": {"M": 0.88, "X": -1.61, "Y": -1.36, "H": 0.62}, "Y's_neighbours_Å": "H 1.00, H 1.01, Na 2.32, Na 2.42, Na 2.51", "other_bonds_changed": {"made": {"Na–O(Y)": 3}}, "gap_at_Γ_eV": {"r²SCAN+rVV10": 4.03, "PBE0-D3(BJ)": 5.99}}, "top": {"distances_Å": {"M–X": 2.51, "M–Y": 2.17, "Y–H": 2.51, "X–H": 0.97}, "Bader_charges": {"M": 0.86, "X": -1.49, "Y": -1.4, "H": 0.66}, "other_bonds_changed": {"made": {"Na–O": 9, "Na–O(Y)": 2}, "parted": {"Na–O(X)": 1, "Na–O": 7, "Na(M)–O": 1}}, "gap_at_Γ_eV": {"r²SCAN+rVV10": 3.18, "PBE0-D3(BJ)": 5.15}}, "products": {"distances_Å": {"M–X": 2.48, "M–Y": 2.16, "Y–H": 4.03, "X–H": 0.98}, "Bader_charges": {"M": 0.86, "X": -1.47, "Y": -1.4, "H": 0.64}, "Y's_neighbours_Å": "H 0.97, Na 2.09, Na 2.16, Na 2.31", "other_bonds_changed": {"made": {"Na–O": 7, "Na–O(Y)": 2}, "parted": {"Na–O(X)": 1, "Na–O": 8, "Na(M)–O": 1}}, "gap_at_Γ_eV": {"r²SCAN+rVV10": 2.91, "PBE0-D3(BJ)": 4.89}}, "atoms_about_M_at_the_top_Å": "Na(M) 0.00 0.00 0.00; O(Y) -2.15 0.20 -0.20; O 1.23 0.49 -1.76; O 0.10 -0.06 2.31; H -1.99 0.45 -1.12; O 0.35 -2.25 -0.54; H(H) -0.79 2.16 0.58; O(X) -0.15 2.51 -0.06; Na 2.35 -1.33 -1.09; Si 0.28 0.00 -2.94; O -1.29 -0.10 -2.82; Na 2.10 2.41 -1.14; Na -2.39 -1.70 -1.83; Si -0.81 3.43 -1.25; Na -3.88 -0.68 0.71; O 0.05 3.10 -2.56; O -2.42 3.17 -1.40; O -2.63 3.46 1.27; Si -3.42 3.26 -0.10; O -4.35 1.93 0.02; O -0.65 4.99 -0.87; O -0.39 4.79 1.76", "rates": {"25 °C": {"log10_prefactor_per_s": 13.1, "log10_rate_once_there_per_s": -17.8, "log10_rate_at_1_bar_per_s": -17.8, "its_range_over_the_methods": [-19.4, -17.8], "free_energy_of_reaction_eV": 0.95}, "400 °C": {"log10_prefactor_per_s": 13.1, "log10_rate_once_there_per_s": -0.6, "log10_rate_at_1_bar_per_s": -0.6, "its_range_over_the_methods": [-1.9, -0.6], "free_energy_of_reaction_eV": 1.57}, "900 °C": {"log10_prefactor_per_s": 13.2, "log10_rate_once_there_per_s": 5.3, "log10_rate_at_1_bar_per_s": 2.4, "its_range_over_the_methods": [1.1, 2.4], "free_energy_of_reaction_eV": 2.35}}}}, {"cell": 3, "atoms_M_and_X": [2, 77], "chosen_for": "a low top and low products", "outcome": "The path has one saddle. The barrier counts from another minimum of the molecule's, which lies 0.17 eV under the path's start. That minimum was found close by in another search, which may not be among these runs. With the rest of the film held, the reacting atoms have no unstable vibration at the top, so their softest stands in for it, and any rate is rougher.", "over_the_free_gas_and_the_bare_film_eV": {"before the top": {"r²SCAN+rVV10": -1.39, "r²SCAN": -1.21, "rev-vdW-DF2": -1.18, "PBE0-D3(BJ)": -1.33}, "top": {"r²SCAN+rVV10": -1.02, "r²SCAN": -0.83, "rev-vdW-DF2": -0.9, "PBE0-D3(BJ)": -0.95}, "products": {"r²SCAN+rVV10": -1.05, "r²SCAN": -0.86, "rev-vdW-DF2": -0.89, "PBE0-D3(BJ)": -0.97}}, "barrier_eV": {"r²SCAN+rVV10": 0.36, "r²SCAN": 0.37, "rev-vdW-DF2": 0.28, "PBE0-D3(BJ)": 0.38}, "r²SCAN+rVV10": {"zero-point_energies_to_add_eV": {"before the top": 0.11, "top": 0.07, "products": 0.08}, "bare_film": {"M's_neighbours_Å": "O 2.20, O 2.30, O 2.33", "X's_neighbours_Å": "Si 1.58, Na 2.16, Na 2.20", "angles_at_X_from_M_degrees": [87, 145], "distances_Å": {"M–X": 2.2}, "Bader_charges": {"M": 0.89, "X": -1.62}, "gap_at_Γ_eV": {"r²SCAN+rVV10": 3.9, "PBE0-D3(BJ)": 5.85}}, "before the top": {"distances_Å": {"M–X": 3.77, "M–Y": 2.27, "Y–H": 1.03, "X–H": 1.56}, "Bader_charges": {"M": 0.88, "X": -1.58, "Y": -1.4, "H": 0.67}, "Y's_neighbours_Å": "H 1.00, H 1.03, Na 2.26, Na 2.27", "other_bonds_changed": {"made": {"Na(M)–O": 1, "Na–O(Y)": 1, "Na–O": 2}, "parted": {"Na(M)–O": 1, "Na–O": 2}}, "gap_at_Γ_eV": {"r²SCAN+rVV10": 4.04, "PBE0-D3(BJ)": 5.99}}, "top": {"distances_Å": {"M–X": 3.42, "M–Y": 2.22, "Y–H": 2.11, "X–H": 0.99}, "Bader_charges": {"M": 0.88, "X": -1.51, "Y": -1.42, "H": 0.65}, "other_bonds_changed": {"made": {"Na(M)–O": 1, "Na–O(Y)": 1, "Na–O": 1}, "parted": {"Na–O": 1}}, "gap_at_Γ_eV": {"r²SCAN+rVV10": 4.16, "PBE0-D3(BJ)": 6.14}}, "products": {"distances_Å": {"M–X": 3.67, "M–Y": 2.25, "Y–H": 2.68, "X–H": 0.97}, "Bader_charges": {"M": 0.88, "X": -1.49, "Y": -1.43, "H": 0.65}, "Y's_neighbours_Å": "H 0.97, Na 2.24, Na 2.25, Na 2.38, Na 2.47", "other_bonds_changed": {"made": {"Na(M)–O": 1, "Na–O(Y)": 3, "Na–O": 1}, "parted": {"Na–O": 2}}, "gap_at_Γ_eV": {"r²SCAN+rVV10": 4.11, "PBE0-D3(BJ)": 6.08}}, "atoms_about_M_at_the_top_Å": "Na(M) 0.00 0.00 0.00; O(Y) -0.52 -0.45 -2.11; O 0.06 2.37 -0.22; O 1.31 -1.66 1.25; H -1.20 -1.14 -2.09; O -2.13 -1.58 0.62; H(H) -2.34 0.31 -1.37; O(X) -3.22 0.55 -1.01; Na 2.19 -0.42 -2.61; Na 0.38 -2.99 -2.12; Na -3.52 0.32 1.16; Na -0.61 0.94 -3.84; O -2.41 -2.60 -1.87; Si -4.05 1.77 -1.74; O -3.59 3.22 -1.36; O -3.30 -1.04 -3.80; O -3.71 1.56 -3.36; O -5.65 1.46 -1.59", "rates": {"25 °C": {"log10_prefactor_per_s": 13.3, "log10_rate_once_there_per_s": 7.1, "log10_rate_at_1_bar_per_s": 7.1, "its_range_over_the_methods": [6.8, 8.6], "free_energy_of_reaction_eV": -0.54}, "400 °C": {"log10_prefactor_per_s": 13.3, "log10_rate_once_there_per_s": 10.5, "log10_rate_at_1_bar_per_s": 10.5, "its_range_over_the_methods": [10.3, 10.9], "free_energy_of_reaction_eV": 0.03}, "900 °C": {"log10_prefactor_per_s": 13.3, "log10_rate_once_there_per_s": 11.8, "log10_rate_at_1_bar_per_s": 9.2, "its_range_over_the_methods": [8.4, 9.2], "free_energy_of_reaction_eV": 0.75}}}, "doubts": ["Some of these results are doubtful; see the notes after them."], "notes_on_the_results": {"doubts": ["With the final settings the products lie 0.03 eV under the top, so they would hardly last, and this top doesn't count as the lowest."]}}, {"cell": 3, "atoms_M_and_X": [8, 73], "chosen_for": "a low top", "outcome": "The path has one saddle. The products' lowest form is 0.08 eV under the path's own end. M and X are still bonded at the path's end, so any barrier to their parting isn't included.", "over_the_free_gas_and_the_bare_film_eV": {"before the top": {"r²SCAN+rVV10": -1.26, "r²SCAN": -1.07, "rev-vdW-DF2": -1.1, "PBE0-D3(BJ)": -1.17}, "top": {"r²SCAN+rVV10": -0.72, "r²SCAN": -0.54, "rev-vdW-DF2": -0.54, "PBE0-D3(BJ)": -0.63}, "products": {"r²SCAN+rVV10": -0.82, "r²SCAN": -0.64, "rev-vdW-DF2": -0.58, "PBE0-D3(BJ)": -0.74}}, "barrier_eV": {"r²SCAN+rVV10": 0.53, "r²SCAN": 0.53, "rev-vdW-DF2": 0.56, "PBE0-D3(BJ)": 0.55}, "r²SCAN+rVV10": {"zero-point_energies_to_add_eV": {"before the top": 0.1, "top": 0.07, "products": 0.09}, "top's_imaginary_wavenumber_with_the_rest_of_the_film_held_per_cm": 113, "bare_film": {"M's_neighbours_Å": "O 2.34, O 2.36, O 2.48, O 2.58", "X's_neighbours_Å": "Si 1.60, Na 2.27, Na 2.29, Na 2.48", "angles_at_X_from_M_degrees": [96, 120, 121], "distances_Å": {"M–X": 2.48}, "Bader_charges": {"M": 0.89, "X": -1.63}, "gap_at_Γ_eV": {"r²SCAN+rVV10": 3.9, "PBE0-D3(BJ)": 5.85}}, "before the top": {"distances_Å": {"M–X": 2.56, "M–Y": 2.74, "Y–H": 1.02, "X–H": 1.53}, "Bader_charges": {"M": 0.89, "X": -1.6, "Y": -1.38, "H": 0.66}, "Y's_neighbours_Å": "H 1.00, H 1.02, Na 2.39, Na 2.41, Na 2.68, Na 2.74", "other_bonds_changed": {"made": {"Na–O(Y)": 2, "Na–O": 3}, "parted": {"Na–O": 2, "Na–O(X)": 1}}, "gap_at_Γ_eV": {"r²SCAN+rVV10": 4.15, "PBE0-D3(BJ)": 6.12}}, "top": {"distances_Å": {"M–X": 2.86, "M–Y": 2.41, "Y–H": 2.45, "X–H": 0.97}, "Bader_charges": {"M": 0.89, "X": -1.49, "Y": -1.39, "H": 0.65}, "other_bonds_changed": {"made": {"Na–O(Y)": 3, "Na–O": 1}, "parted": {"Na–O": 2, "Na–O(X)": 1}}, "gap_at_Γ_eV": {"r²SCAN+rVV10": 4.13, "PBE0-D3(BJ)": 6.1}}, "products": {"distances_Å": {"M–X": 3.06, "M–Y": 2.3, "Y–H": 2.91, "X–H": 0.97}, "Bader_charges": {"M": 0.88, "X": -1.5, "Y": -1.41, "H": 0.65}, "Y's_neighbours_Å": "H 0.96, Na 2.20, Na 2.30, Na 2.30, Na 2.44", "other_bonds_changed": {"made": {"Na–O(Y)": 3, "Na–O": 3}, "parted": {"Na–O": 4, "Na–O(X)": 1, "Na(M)–O": 1}}, "gap_at_Γ_eV": {"r²SCAN+rVV10": 4.1, "PBE0-D3(BJ)": 6.05}}, "atoms_about_M_at_the_top_Å": "Na(M) 0.00 0.00 0.00; H -1.83 -0.07 1.24; O -0.37 -1.79 1.37; O 0.81 2.19 0.53; O(Y) -2.34 0.26 0.48; H(H) -1.59 1.28 -1.62; O 1.07 0.45 -2.46; O(X) -1.55 0.62 -2.32; Na -2.40 -2.23 0.39; Si -0.30 0.47 -3.38; O -0.74 3.36 -2.36; Na -2.71 -1.15 -3.04; Na -3.94 1.70 -0.12; O -0.57 -0.79 -4.28; Na -3.68 0.79 2.37; O -0.14 1.82 -4.35; O -2.99 3.62 -0.97; Si -2.30 4.00 -2.34", "rates": {"25 °C": {"log10_prefactor_per_s": 13.0, "log10_rate_once_there_per_s": 4.0, "log10_rate_at_1_bar_per_s": 4.0, "its_range_over_the_methods": [3.5, 4.0], "free_energy_of_reaction_eV": -0.29}, "400 °C": {"log10_prefactor_per_s": 13.1, "log10_rate_once_there_per_s": 9.1, "log10_rate_at_1_bar_per_s": 9.0, "its_range_over_the_methods": [8.3, 9.0], "free_energy_of_reaction_eV": 0.31}, "900 °C": {"log10_prefactor_per_s": 13.2, "log10_rate_once_there_per_s": 10.9, "log10_rate_at_1_bar_per_s": 8.0, "its_range_over_the_methods": [7.2, 8.0], "free_energy_of_reaction_eV": 1.06}}}, "doubts": ["Some of these results are doubtful; see the notes after them."], "notes_on_the_results": {"doubts": ["With the gas taken from the path's start, the film relaxes to a form 0.20 eV over its first, so energies over the bare film may be too high by as much, and the barrier off by as much."]}}], "run_times": ["r²SCAN+rVV10 relaxation of the film alone, in VASP, 3 runs (108 atoms): 309 to 1,136 s each on 16 vCPUs (AMD EPYC, Intel Xeon).", "a search for the reaction's paths with the learned potential PET-MAD and D3(BJ), 3 runs (111 atoms): 7,769 to 9,400 s each on 8 vCPUs (AMD EPYC).", "r²SCAN+rVV10 search for the saddle and its two sides, in VASP, with the learned potential PET-MAD choosing the steps, 5 runs (111 atoms): 2,002 to 5,879 s each on 16 vCPUs (AMD EPYC, Intel Xeon).", "r²SCAN+rVV10 relaxation of the products, in VASP, with the learned potential PET-MAD choosing the steps, 5 runs (111 atoms): 408 to 1,994 s each on 16 vCPUs (AMD EPYC, Intel Xeon).", "r²SCAN+rVV10 relaxation of the film once the gas is taken out, in VASP, with the learned potential PET-MAD choosing the steps, 5 runs (108 atoms): 616 to 1,065 s each on 16 vCPUs (AMD EPYC, Intel Xeon).", "a search for the molecule's other poses with the learned potential PET-MAD and D3(BJ), 5 runs (111 atoms): 111 to 147 s each on 4 vCPUs (AMD EPYC, Intel Xeon).", "single points in r²SCAN+rVV10, then rev-vdW-DF2, then r²SCAN, then PBE0-D3(BJ), in VASP, 19 runs (3 to 111 atoms): 158 to 2,169 s each on 16 vCPUs (AMD EPYC, Intel Xeon).", "r²SCAN+rVV10 vibrations of the reacting atoms, by finite differences, in VASP, 20 runs (108 to 111 atoms): 816 to 3,448 s each on 16 vCPUs (AMD EPYC, Intel Xeon).", "r²SCAN+rVV10 single points with no spin, opposed spins and as a triplet, in VASP, 10 runs (111 atoms): 791 to 4,528 s each on 16 vCPUs (AMD EPYC, Intel Xeon).", "r²SCAN+rVV10 relaxation and vibrations of the free gas, in VASP (3 atoms): 507 s on 16 vCPUs (Intel Xeon)."]}